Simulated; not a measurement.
{"formula": "HoCuGe", "space_group": "P6_3mc", "property": "orbital make-up of the electronic states", "method": {"name": "r²SCAN, with Löwdin's projections of the states", "program": "our DFT code", "known_error": "In our tests on 61 crystals, our DFT code and VASP agreed within 0.05 eV on a centre and 1 point on a share nine times in ten, but another choice of orbitals often changes a share by 10 to 60% of itself, and typically moves a centre by 0.1 eV, or by 0.3 for an early metal's d and 0.7 for a metal's p."}, "notes": ["Our DFT code projects the states on free atoms' orbitals, made orthogonal by Löwdin's method, and our own script averages over energy, so counts and shares are approximate.", "A shell's centre is the mean energy of the middle 80% of its filled states, over all its element's atoms, and its marks are the means around their 10% and 90% points. Its count includes its share of the bonds, so a formally empty shell has one too.", "Energies are from the Fermi level, and states are counted down to −12 eV, or −17 for Ho 5d, Ge 4s and Ge 4p. A shell may have gaps between its marks, so its centre is a mean and needn't be a level. Weight in a distant band can pull a mark far out, and the centre too.", "Densities of states are of both spins, and are converged to about 5%, except beside narrow peaks and in dips. Those at the Fermi level are averaged over about 0.1 eV, so beside a steep edge they take in its tail.", "The rest of the states lies in shells that aren't named, such as most elements' outer s, or in no orbital, as between the atoms. Most metals' empty p shells aren't projected on, so their neighbours' counts and shares take in part of that weight.", "The d shell of Ho is wide enough to take in part of the neighbours' states, so its weight in the filled states and at the Fermi level can be too high.", "The remaining notes are on the crystal's structure and ground state.", "Ho is calculated as trivalent, with its 4f electrons held in the core, so their moment and levels are left out. Its PAW file is pslibrary's, regenerated with an added f projector that was set by agreement with VASP."], "values": {"filled_shells": {"Ho 5d": {"electrons_per_atom": 2.2, "centre_eV": -3.1, "lower_mark_eV": -7.9, "upper_mark_eV": -1.0}, "Cu 3d": {"electrons_per_atom": 9.7, "centre_eV": -3.69, "lower_mark_eV": -4.4, "upper_mark_eV": -2.7}, "Ge 4s": {"electrons_per_atom": 1.4, "centre_eV": -9.25, "lower_mark_eV": -10.1, "upper_mark_eV": -5.5}, "Ge 4p": {"electrons_per_atom": 3.4, "centre_eV": -2.99, "lower_mark_eV": -5.3, "upper_mark_eV": -1.2}}, "states_at_the_fermi_level_per_eV_per_atom": 0.13, "mean_states_per_eV_per_atom_in_ranges_from_the_fermi_level": {"−1.5 to 0 eV": 0.38, "−0.3 to 0 eV": 0.085, "0 to 0.3 eV": 0.25, "0 to 1.5 eV": 0.43}, "shares_at_the_fermi_level_percent": {"Ho 5d": 59, "Ge 4p": 18, "Cu 3d": 13, "Ge 4s": 1, "the rest": 9}, "states_at_the_fermi_level_per_eV_per_atom_of_its_element": {"Ho 5d": 0.24, "Cu 3d": 0.052, "Ge 4s": 0.003, "Ge 4p": 0.074}}, "structure": {"cell": {"a": 4.212, "c": 7.195}, "sites": [["Ho", "2a", 0, 0, 0], ["Cu", "2b", "1/3", "2/3", 0.2165], ["Ge", "2b", "1/3", "2/3", 0.774]], "relaxed_in": "r²SCAN", "starting_structure": "a calculated one from the Materials Project"}, "ground_state": {"method": "r²SCAN", "program": "our DFT code", "energy_above_hull_meV_per_atom": 0, "magnetic_order_without_4f_moments": "none"}, "notes_on_the_results": {"notes": ["Within 1.5 eV of the Fermi level the density of states, per eV and atom and averaged over about 0.1 eV, is highest (0.99) at −1.30 eV. It stays above half of that from −2.03 to −1.07 eV, which reaches beyond those 1.5 eV. Within 1.5 eV of the Fermi level it is lowest (0.077) at −0.20 eV."]}, "run_times": {"this_property": ["Our DFT code, r²SCAN single point with density of states (6 atoms, 500 k-points, 2,916-point k-mesh for the density of states): 56 s on 4 vCPUs (AMD EPYC)."]}}